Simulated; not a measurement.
{"formula": "Ti7Zn3", "space_group": "C2/m", "property": "plasma frequency and Fermi velocity", "method": {"name": "r²SCAN", "program": "The DFT code and BoltzTraP2 26.3.1", "known_error": "In our tests on 28 metals, its plasma frequencies missed the measured ones by 13% in the median and were mostly too high, most of all in the magnets Fe and FeSn, at 1.7 and 2.6 times the measured."}, "notes": ["BoltzTraP2 interpolated the bands from 1376 irreducible k-points. The sums over the Fermi surface are at 300 K, without spin–orbit coupling. The plasma frequency is Drude's, unscreened. All electrons are taken to have one mean free path λ, which isn't calculated. Correlations that make electrons heavier are left out.", "These are the figures of the magnetic order that is given, and can change much with that order.", "The remaining notes are on the crystal's structure and ground state.", "r²SCAN can give a metal moments that are too large, or that the real one lacks, and can choose the wrong order."], "structure": {"cell": {"a": 14.331, "b": 4.004, "c": 5.666, "beta": 98.29}, "sites": [["Ti", "2a", 0, 0, 0], ["Ti", "4i", 0.2008, 0, 0.5859], ["Ti", "4i", 0.3985, 0, 0.2141], ["Ti", "4i", 0.4035, 0, 0.7154], ["Zn", "2c", 0, 0, 0.5], ["Zn", "4i", 0.2016, 0, 0.0881]], "relaxed_in": "r²SCAN", "starting_structure": "a calculated one from the Alexandria database"}, "values": {"plasma_frequency_eV": 1.82, "rms_fermi_velocity_1e5_m_per_s": 1.72, "resistivity_times_mean_free_path_1e-16_ohm_m2": 27.8, "lowest_plasma_frequency_eV": 1.3, "highest_plasma_frequency_eV": 2.09, "resistivity_times_mean_free_path_along_best_axis_1e-16_ohm_m2": 21.4, "resistivity_times_mean_free_path_along_worst_axis_1e-16_ohm_m2": 49.1}, "ground_state": {"method": "r²SCAN", "program": "dft", "energy_above_hull_meV_per_atom": 38, "magnetic_order": "antiferromagnetic"}, "notes_on_the_results": {"notes": ["The plasma frequency is 2.09 eV along b, 1.97 at 2° from [10−1] and 1.30 at 23° from the normal to the ab plane, with a root mean square of 1.82. On their own k-mesh, these sums have 0.69 states per eV and atom at the Fermi level.", "The resistivity times λ is 21.4 × 10⁻¹⁶ Ω m² along b, 24.6 at 6° from [10−1] and 49.1 at 26° from the normal to the ab plane, with a harmonic mean of 27.8."]}, "run_times": {"this_property": ["r²SCAN single point with band energies, 9 runs (20 atoms, 324 k-points, spin-polarised): from 72 s (bands at 69 k-points) to 2.3 min (bands at 320 k-points) on 16 vCPUs, summing to 16 min.", "BoltzTraP2, band interpolation and Boltzmann transport, 4 runs (20 atoms, 24 bands): from 7 s (69 irreducible k-points) to 13 s (1,376 irreducible k-points) on 4 vCPUs (AMD EPYC), summing to 34 s.", "Together these used 4.3 vCPU-hours."]}}